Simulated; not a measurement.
{"formula": "Mg14CoSb", "space_group": "P-6m2", "property": "Bader charges", "method": {"name": "r²SCAN, with Bader's analysis of the density", "program": "our DFT code", "known_error": "In our tests on over 100 crystals, our DFT code's and VASP's mean charges of an element differed by 0.01 e in the median, and by about 0.3 e at most, in perchlorates, where our DFT code's match a calculation with all the electrons."}, "notes": ["A Bader charge is not an oxidation state: in a salt it's usually smaller, and in an alloy it also counts how the atoms share the space.", "Our own script averages the atoms' charges, and gives any maximum of the density on a bond between two like atoms of a non-metal or metalloid to those atoms.", "Electrons between the atoms, as in an electride, count as an atom's unless the density has a maximum there.", "The values leave out spin–orbit coupling.", "The remaining notes are on the crystal's structure and ground state.", "r²SCAN puts the magnetic metals Cr, Fe and Co too low in energy beside many of their compounds, so one that has been made can seem unstable, most of all where that element is among its competing phases.", "r²SCAN can give a metal moments that are too large, or that the real one lacks, and can choose the wrong order."], "caution": "Some of these results are doubtful; see the notes after them.", "structure": {"cell": {"a": 6.264, "c": 10.115}, "sites": [["Mg", "2g", 0, 0, 0.2517], ["Mg", "3j", 0.8351, 0.1649, 0], ["Mg", "3k", 0.8329, 0.1671, 0.5], ["Mg", "6n", 0.4966, 0.5034, 0.2373], ["Co", "1c", "1/3", "2/3", 0], ["Sb", "1d", "1/3", "2/3", 0.5]], "relaxed_in": "r²SCAN", "starting_structure": "a calculated one from the Alexandria database"}, "values": {"mean_charges_e": {"Mg": null, "Co": -3.92, "Sb": -2.65}, "mean_basin_volumes_Å3": {"Mg": null, "Co": 53.4, "Sb": 49.8}, "electrons_outside_the_atoms_per_formula_unit": null}, "ground_state": {"method": "r²SCAN", "program": "our DFT code", "energy_above_hull_meV_per_atom": 114, "magnetic_order": "antiferromagnetic"}, "notes_on_the_results": {"notes": ["The density has maxima away from the nuclei, whose electrons belong to no atom.", "Some are so faint that a small change of the density could remove them. Mg has +0.96 e with them and about +0.61 without, so its charge is not settled.", "For the same reason we give no value for the electrons outside the atoms or Mg's mean volume.", "The basins leave out 19% of the cell, where the density is under 0.001 electrons per bohr³ or belongs to no atom.", "The remaining notes are on the crystal's structure and ground state.", "In its magnetic order, a distortion strains the crystal by up to 0.2% and shifts atoms by up to 0.02 Å, which is averaged out in the structure that is given."]}, "run_times": {"this_property": ["Our DFT code, r²SCAN single point with Bader charges (32 atoms, 324 k-points, spin-polarised): 4.0 min on 16 vCPUs (Intel Xeon)."]}}